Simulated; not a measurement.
{"film": "CuAl", "face": "η₂-CuAl(001)", "precursor": "Cu(P(CH3)3)Cp", "co_reactants": ["AlCl3", "H2"], "abbreviations": {"CpH": "cyclopentadiene, C5H6", "Cp": "cyclopentadienyl, C5H5"}, "about": "A calculated cycle of thermal atomic layer deposition (ALD), in growth on one face of the film itself, so it says nothing of nucleation on another material. Its values are calculated, and use a measurement only where they say so. The precursor and the process may never have been tried, and volatility wasn't calculated. * marks an adsorbed species, (g) a gas and (s) a solid. Formulas show which atoms are joined, and no multiple bonds.", "caveat": "In rev-vdW-DF2's tests of this slab with Cl, CO and an adatom, a finer k-mesh than the energies' moved an energy of adsorption by up to 0.02 eV (1.6%), a wider cell (where the site was the same) by 0.01 eV (1.1%), and more held layers by 0.05 eV (3.6%), where the percentages are of those energies' mean size. The film is taken to be this form of the crystal, though it may grow in another, or be amorphous.", "series": ["Thermal ALD on η₂-CuAl(001) with AlCl3 and then H2, in which the metal's precursor changes", "Thermal ALD on η₂-CuAl(001) from Cu(P(CH3)3)Cp, in which the co-reactant changes", "Thermal ALD from Cu(P(CH3)3)Cp and AlCl3 and then H2, in which the film or its face changes"], "conditions": "Cu(P(CH3)3)Cp at 10 Pa for 2 s, then AlCl3 at 100 Pa for 10 s, then H2 at 100 Pa for 10 s, each followed by 5 s in vacuum. Single AlCl3 units are in equilibrium with larger molecules, which are taken to land as such units with no barrier.", "method": {"slab": "The slab was cut from the crystal at rev-vdW-DF2's lattice (a = 12.064, b = 4.085, c = 6.914 Å), and is 11.3 Å thick, with its lowest 70% of atoms held and Al and Cu outermost. That cell is monoclinic, with β = 124.9°. In rev-vdW-DF2 it had the lowest surface energy of 43 endings of 6 low-index faces that aren't polar, each in its smallest cell, at chemical potentials midway between those of the film's equilibria with its two neighbouring solids.", "dft": "Plane-wave PAW DFT in our DFT code. Each adsorbed fragment and each step was calculated alone on a slab about 11 to 14 Å wide. Learned potentials proposed poses and paths, and rev-vdW-DF2 gave the structures and the adsorbates' harmonic vibrations. r²SCAN+rVV10, optB88-vdW and RPBE are single points on those. optB88-vdW is close kin to rev-vdW-DF2, so their agreement shows little. RPBE has no dispersion, and can leave a molecule unbound on those structures, which acts as a false barrier to its landing, so its kinetics means little for bulky precursors.", "network": "The steps were listed by rule: the loss of each ligand, the scissions of small fragments, chosen transfers of H and of ligands, and the ways to volatile products. A step outside that list may be faster. A metal complex or silane that any of our cycles doses is taken only in the pose in which it lands, even where a step makes it on the face. Some have a form that is lower by 0.2 to about 2 eV, so such a step can be far too slow. A larger ligand breaks down only by the one or two routes that a rough search with the learned potential PET-MAD found easiest, and takes H in one order. That choice matters: for one Ru precursor, adding other cycles' carbon fragments cut the growth 7 to 600 times, and the precursor's own deposition thousands of times. The co-reactant by itself runs on all this cycle's steps, which depend on the precursor's ligands, so its own deposit, and whether growth counts as self-limited, can differ greatly between cycles on one face.", "rates": "Harmonic transition-state theory, on the adsorbates' own modes less a saddle's lowest, with those under 50 cm⁻¹ raised to that, and ideal gases with their full entropy. There's no tunnelling, and equivalent paths count once. Diffusion and a molecule's landing in its adsorbed state are assumed to have no barrier. An atom joins or leaves a solid, with no barrier, as a bare adatom. On a flat face a lone one usually lies well above the solid, so the last ligand may leave more easily at a real step or island. A metal atom can also do so with one of the face's O, as at a kink, and in a further run with one halogen. Either can give etching, which may or may not be real. Where DFT's layers of a compound film's own elements, or of Al or Zn, gather into islands, atoms also pass straight between those and the solids, which can speed etching as well as growth, though a step's values are a lone adatom's. Other atoms first have to leave theirs.", "simulation": "Our own mean-field rate equations, with 15 sites a nm² and nothing fitted to measurements, ran from the clean face for up to 100 cycles. Residues can go on building up for thousands, so even a growth that isn't marked as still changing may later fall, or stop. By-products never return, one with a metal, Si or B but no C or H leaves no faster than its vapour pressure in that functional allows (where it isn't also a reactant, and the calculated solids and 100 Pa of O2 can make it up; RPBE's is often many powers of ten above the others', and can give false etching), and the face keeps its structure. In a cycle, residues stay on top and block the face, and a solid that their chemical potentials favour is only noted. The precursor was also run by itself, on the steps that all its cycles on this face share, and once more with its metal's carbides, nitrides, oxides and phosphides free to grow and one atomic layer of the film within reach. Any carbon of its own can also become graphite, with no barrier, in a third such run, and in no other. In those three its own O, and its N except on a nitride, are crowded as its other fragments are. No other solid has a surface of its own, so the model can miss the growth of an oxide that ends a real window. The cycles ended sooner only where they repeated exactly, or were very slow to integrate. Any others are marked as still changing if their deposit varied by over 5% plus 0.005 atoms a nm² in the last 30, unless they swing. A swing's mean can depend on the time steps. The metal and each calculated compound of the film's two elements can grow, with no barrier to nucleation or to mixing, though a bare metal atom reaches a compound only through its pure solid, and one atomic layer of the earlier film can react in each cycle, or in the whole of a reactant's run by itself. Many windows rest on that depth. Bare foreign adatoms that are under 1e-20 a site name no solid, unless the face also holds islands of them, or bare carbon chains.", "crowding": "A fragment's binding weakens as in DFT's layers of it, or of one with the same two or more atoms other than H, and steeply beyond the densest, which a small cell can make too sharp for a large ligand. Any other, and NH3, is raised by the layer's spreading pressure times its van der Waals footprint, and if it's volatile by at most its binding. Any attraction in DFT's layers is left out, unless single atoms gather into islands. A gas with a calculated vapour pressure counts as volatile above 1e-4 Pa, a sharp switch that can itself start or stop the growth. Only this cycle's own layers lend their curves, so another cycle on this face may crowd the same fragment differently. A molecule that may lie on top of the layer takes almost no room, so one that evaporates slowly can pile up past a layer. A metal complex's saddle is raised as its reactants are, and any other by the mean of its two sides. There are no hydrogen bonds between unlike species, so NH3 and H2O are hindered too much. In 5678 of our rev-vdW-DF2 calculations of a fragment or a saddle in a layer of another, made after this rule was chosen, the mean rise was 0.52 eV, and 0.80 eV by this rule, whose mean error was 0.50 eV (77% of the rises' mean size). 40% of those layers were of O, CO, Cl or F, and 75% on pure metals. A full layer can jam, since a step's products need their whole size in it, which can give a false lack of growth. Growth can be very sensitive to those sizes: making one residue 7% smaller cut one cycle's a hundredfold, and giving fragments that differ only in H their own sizes, in place of one, moved some onsets by over 200 K, in several functionals alike. The model also assumes that H crowds only H, that bare metal atoms crowd only each other, that a co-reactant's own O, N, halogen, Si, B, Al or Zn species crowd only each other (but for O beside a halide or oxide precursor), and that all the rest crowd each other. In DFT's layers those groups do crowd each other. The assumption stands in for a real layer's defects and for reactions on top of it, so the groups' amounts can add up to more than a real face holds. One further run has a single group. Where a layer was calculated in two cells, and its lone fragment binds more strongly in the wider one than in the narrower, that gain is left out, as is any smaller repulsion."}, "checks_against_measurements": ["This model missed our pass mark against published processes (70% of each outcome right, and temperatures within 50 K, better than guessing their median and 75% in order). So did an earlier version, whose cases guided its changes. It ran at its own doses, on flat faces, and is fitted to no case, but wasn't built blind to any. Growth counted, self-limited or not, at any temperature that the paper tried, unless one foreign solid stayed favoured. The figures are rev-vdW-DF2's. Its new cases are too few for a pass. Of 6 processes that grew the metal, it grew it in 3, but all of those are just old cases with one more dose. In 6 that grew an oxide or a nitride, it grew no metal, but nothing else either. For 7 precursors, its temperatures of decomposition were a mean 219 K from the published ones (42% of the absolute temperature; +162 K with its sign), or 120 K (23%; +40 K) if their carbon can become graphite, against 85 K for guessing their median. Many of the published ones are only upper bounds, and one is disputed. On the old cases, which are no test of the changes, it grew the metal in 19 of the 24 that did (RPBE in 4, and rev-vdW-DF2 in 2 if every adsorbate crowds every other), and wrongly in 3 of the 11 that didn't. It was off by 78 K (16%; +58 K) in 18 lowest reported temperatures of growth, against 47 K for guessing, and by 267 K (50%; +255 K) in 8 of decomposition, or 126 K (24%; +37 K) with graphite, against 86 K. Temperatures outside 50 to 650 °C count as those ends, and without graphite 9 of the 15 precursors didn't decompose below 650 °C. Most of the processes that grew the metal burn the ligands of Ru, Rh or Ir, and none confirms the model's growth from a chloride, or of a silicide or an aluminide.", "The model also missed our pass mark on published processes for Co, Cu, Ni, Pt, W and four nitrides, with no silicide or aluminide among them. They were listed beforehand, but the model was then changed after runs on closely related cycles, and a few weren't calculated. In rev-vdW-DF2 it grew the metal in 13 of 15 that did (7 if every adsorbate crowds every other, and 4 in RPBE), though two of those were only a Cu precursor's own decomposition. The count stayed at 13 until more of nitrogen's steps were added, which made it 14, but that came after these results had been seen, so the gain is no test. It grew the metal in just 2 of 12 more that had been set aside as poorer tests. It grew a conducting nitride in 2 of 10 that did, and only from 450 °C. Of 28 that gave an oxide, another nitride or nothing, it wrongly grew the conductor in 11 (4 with that crowding), and nothing in 14. With O₂ or O₃ as the only co-reactant, all 12 processes of Co, Cu, Ni and W really gave oxides, but it gave the metal in 7. It was off by a mean 122 K (23% of the absolute temperature; +89 K with its sign) in 11 lowest reported temperatures of growth, most of all on the nitrides, against 79 K for guessing their median. In 11 temperatures of decomposition, many only bounds and none on Cu or Ni, it was off by 264 K (51%; +264 K), or 135 K (26%; +84 K) with graphite, against 66 K. Those figures count as 650 °C the 2 that didn't grow below that, and the 7 that didn't decompose (1 with graphite).", "Against the tabulated enthalpies of 26 whole reactions of 12 precursors (halides, carbonyls and RuO₄), for each molecule of precursor, the mean absolute error was 1.57 eV (47% of the mean size) in rev-vdW-DF2, 1.59 (47%) in r²SCAN+rVV10, 1.94 (57%) in optB88-vdW and 1.76 (52%) in RPBE. Every one was too far uphill in every method, so the methods' spread doesn't show this error. VASP repeated three of them in all but RPBE, and was a further 0.05 to 0.36 eV uphill (2% to 13% of the error). In rev-vdW-DF2, 93 differences between them of over 0.3 eV (5.1 on average) were 15% off, and 95% had the right sign. So rev-vdW-DF2 missed our pass mark (0.5 eV and 15%). For 3 that burn two precursors' ligands, the mean absolute error was 5.53 eV (8.9% of the mean size) in rev-vdW-DF2, 4.46 (7.1%) in r²SCAN+rVV10, 5.67 (9.1%) in optB88-vdW and 4.88 (7.8%) in RPBE. So rev-vdW-DF2 missed our pass mark (the same).", "Against 15 barriers of small molecules on Ru, Rh, Ir and NiAl, derived from measurements (three are those of functionals that match molecular beams, one of them RPBE), the mean absolute error was 0.41 eV (46% of the mean size) in rev-vdW-DF2, 0.50 (55%) in r²SCAN+rVV10, 0.35 (39%) in optB88-vdW and 0.16 (18%) in RPBE. On average rev-vdW-DF2 put the 7 from the gas 0.56 eV (77%) too low, the 5 splittings on the surface 0.29 eV (31%) too low and the 3 recombinations 0.28 eV (22%) too high. In rev-vdW-DF2, 29 differences between them of over 0.2 eV (0.87 on average) were 58% off, and 86% had the right sign. So rev-vdW-DF2 missed our pass mark (0.2 eV and 25%, with differences under 50% off and 85% right in sign). RPBE met it. Trends between faces are barely tested. No measured case had a halogen, a precursor or a large ligand, or was on Mo or a silicide.", "Against 9 binding energies of H, O and small molecules on Ru, Rh and Ir, derived from measurements, the mean absolute error was 0.33 eV (29% of the mean size) in rev-vdW-DF2, 0.49 (43%) in r²SCAN+rVV10, 0.33 (29%) in optB88-vdW and 0.29 (25%) in RPBE. In rev-vdW-DF2, all of them were too strong. RPBE's error is mostly that of NH₃ and two alkanes, which it binds too weakly or not at all. In rev-vdW-DF2, 7 differences between them of over 0.2 eV (0.61 on average) were 25% off, and 100% had the right sign. So rev-vdW-DF2 missed our pass mark (0.2 eV and 25%, with differences under 50% off and 85% right in sign). Trends between faces are barely tested. No measured case had a halogen, a precursor or a large ligand, or was on Mo or a compound."], "this_network": {"fragments": 75, "steps": {"with a saddle": 91, "with no saddle on their lowest proposed path": 2, "with an estimated top": 1, "dropped, since a fragment of theirs falls apart by itself": 1}, "layers": 14}, "how_steps_are_given": "Each functional's list is the reaction energy and the barrier (electronic, in eV), and log10 of the rate constant per second at 200, 300 and 400 °C. All are for the bare face, and count from reactants that lie apart, so crowding changes them. A rate is the constant times each reactant's coverage, and a landing's is for one site at its dose's pressure. The bonds and the prefactor are rev-vdW-DF2's, and the prefactor goes with the electronic barrier at 300 °C. The lists of fastest steps rank only scissions, chosen transfers and desorption, and not additions or most other reverse steps, which may be faster.", "cycle": {"simulation": "rev-vdW-DF2's at 275 °C", "outcome": "self-limited growth, off the film's composition, with solid C favoured", "its last cycle's balance for each Cu atom, to two figures, without traces but with side reactions, which an endless supply of gas can make huge": "Cu(P(CH3)3)Cp(g) + 0.6 [AlCl3]2(g) + 0.53 H2(g) → Cu(s) + 1.2 AlCl3(g) + 0.99 CpH(g) + P(CH3)3(g)", "route": "One closed route along that cycle's net flows, for one unit of Cu. Others run beside it, so its net reaction needn't be the balance. On balance this route takes up no AlCl3.", "net": {"reaction": "Cu(P(CH3)3)Cp(g) + 1/2 H2(g) → Cu(s) + CpH(g) + P(CH3)3(g)", "electronic energy, and free energy at 200, 300 and 400 °C with each gas at 1 bar, in eV": {"rev-vdW-DF2": [-0.36, -0.66, -0.72, -0.79], "r²SCAN+rVV10": [-0.31, -0.62, -0.68, -0.74], "optB88-vdW": [-0.38, -0.68, -0.75, -0.81], "RPBE": [-0.37, -0.67, -0.74, -0.8]}, "agreement": "The functionals agree on the sign at 300 °C, where they differ by up to 0.07 eV, or 10% of its mean size.", "by_other_methods": {"about": "Enthalpy at 298 K, partly from measurement. The gases and the solid's free atoms are in each method, in Gaussians, with rev-vdW-DF2's vibrations. The atoms condense by their elements' measured enthalpies of sublimation (CRC Handbook, 2000), and a compound forms from its elements in rev-vdW-DF2. It has no spin–orbit coupling, whose lowering of a heavy atom would put deposition further downhill. No rate or simulation uses it. Against the tabulated enthalpies of 12 reductions of gaseous halides and oxides by H₂, the mean absolute error was 0.46 eV (20% of the mean size) in ωB97M-V, 0.55 (23%) in ωB97M(2) and 0.35 (15%) in CCSD(T). So ωB97M-V missed our pass mark (0.5 eV and 15%). On the 26 reactions by which the slabs' methods were checked, the mean absolute error was 0.72 eV (21% of the mean size) in ωB97M-V, 0.85 (25%) in ωB97M(2) and 0.32 (9.4%) in CCSD(T). On the 3 that burn ligands, the mean absolute error was 1.68 eV (2.7% of the mean size) in ωB97M-V, 1.68 (2.7%) in ωB97M(2) and 0.32 (2.1%) in CCSD(T) (on the 1 that gave a value). No scored case had Rh or Ir.", "enthalpy_at_25_°C_eV": {"CCSD(T)": 0.26, "ωB97M-V": -0.25, "ωB97M(2)": 0.28}}}, "doses": [{"dose": "Cu(P(CH3)3)Cp", "sum": "Cu(P(CH3)3)Cp(g) → Cu(s) + 1/2 CpH(g) + P(CH3)3(g) + 1/2 cyclo[CCHCHCHCH]*", "steps": [{"step": "Cu(P(CH3)3)Cp(g) → Cu(P(CH3)3)(Cp)*", "rev-vdW-DF2": [-1.92, 0.0, 3.8, 3.7, 3.7], "r²SCAN+rVV10": [-2.04, 0.0, 3.8, 3.7, 3.7], "optB88-vdW": [-2.07, 0.0, 3.8, 3.7, 3.7], "RPBE": [-0.37, 0.0, 1.8, 1.3, 1.0]}, {"step": "Cu(P(CH3)3)(Cp)* → Cu(Cp)* + P(CH3)3*", "rev-vdW-DF2": [-0.53, 0.11, 11.2, 11.4, 11.6], "r²SCAN+rVV10": [-0.66, 0.15, 10.8, 11.1, 11.3], "optB88-vdW": [-0.48, 0.09, 11.4, 11.6, 11.7], "RPBE": [-0.73, 0.21, 10.2, 10.6, 10.8], "bonds_at_the_saddle": "Cu–P 2.59 Å", "log10_prefactor": 12.4}, {"step": "Cu(Cp)* → Cu* + (Cp)*", "rev-vdW-DF2": [0.07, 0.45, 7.4, 8.2, 8.8], "r²SCAN+rVV10": [0.45, 0.76, 4.2, 5.5, 6.5], "optB88-vdW": [-0.06, 0.34, 8.6, 9.2, 9.6], "RPBE": [0.24, 0.64, 5.5, 6.6, 7.4], "bonds_at_the_saddle": "Cu–C 2.72 Å", "log10_prefactor": 12.2}, {"step": "(Cp)* → cyclo[CCHCHCHCH]* + H*", "times": "1/2", "rev-vdW-DF2": [0.1, 1.41, -0.6, 1.7, 3.4], "r²SCAN+rVV10": [0.19, 1.52, -1.7, 0.8, 2.6], "optB88-vdW": [0.0, 1.41, -0.5, 1.8, 3.4], "RPBE": [0.16, 1.37, -0.2, 2.1, 3.7], "bonds_at_the_saddle": "C–H 1.66 Å", "log10_prefactor": 14.1}, {"step": "(Cp)* + H* → CpH*", "times": "1/2", "rev-vdW-DF2": [-0.22, 0.65, 5.3, 6.4, 7.2], "r²SCAN+rVV10": [-0.29, 0.68, 5.0, 6.2, 7.0], "optB88-vdW": [-0.17, 0.67, 5.2, 6.3, 7.2], "RPBE": [-0.17, 0.65, 5.4, 6.5, 7.3], "bonds_at_the_saddle": "C–H 1.70 Å", "log10_prefactor": 12.2}, {"step": "CpH* → CpH(g)", "times": "1/2", "rev-vdW-DF2": [1.64, 1.64, 1.1, 4.0, 6.1], "r²SCAN+rVV10": [1.73, 1.73, 0.2, 3.3, 5.4], "optB88-vdW": [1.73, 1.73, 0.2, 3.3, 5.4], "RPBE": [0.63, 0.63, 11.9, 13.0, 13.1], "log10_prefactor": 18.5}, {"step": "P(CH3)3* → P(CH3)3(g)", "rev-vdW-DF2": [1.37, 1.37, 2.6, 5.0, 6.5], "r²SCAN+rVV10": [1.52, 1.52, 1.0, 3.6, 5.4], "optB88-vdW": [1.42, 1.42, 2.0, 4.5, 6.1], "RPBE": [0.62, 0.62, 10.6, 11.5, 12.1], "log10_prefactor": 17.0}, {"step": "Cu* → Cu(s)", "reaction_energy_eV": {"rev-vdW-DF2": -0.56, "r²SCAN+rVV10": -0.84, "optB88-vdW": -0.5, "RPBE": -0.47}}]}, {"dose": "H2", "sum": "1/2 cyclo[CCHCHCHCH]* + 1/2 H2(g) → 1/2 CpH(g)", "steps": [{"step": "H2(g) → H2*", "times": "1/2", "rev-vdW-DF2": [-0.05, 0.0, 5.8, 5.7, 5.7], "r²SCAN+rVV10": [-0.05, 0.0, 5.8, 5.7, 5.7], "optB88-vdW": [-0.06, 0.0, 5.8, 5.7, 5.7], "RPBE": [0.01, 0.01, 5.8, 5.7, 5.7]}, {"step": "H2* → 2 H*", "times": "1/2", "rev-vdW-DF2": [-0.36, 0.49, 6.2, 6.9, 7.3], "r²SCAN+rVV10": [-0.34, 0.64, 4.6, 5.6, 6.2], "optB88-vdW": [-0.46, 0.47, 6.5, 7.1, 7.5], "RPBE": [-0.26, 0.63, 4.7, 5.7, 6.3], "bonds_at_the_saddle": "H–H 0.97 Å", "log10_prefactor": 11.2}, {"step": "cyclo[CCHCHCHCH]* + H* → (Cp)*", "times": "1/2", "rev-vdW-DF2": [-0.1, 1.31, -0.3, 2.1, 3.7], "r²SCAN+rVV10": [-0.19, 1.32, -0.5, 1.9, 3.6], "optB88-vdW": [0.0, 1.41, -1.4, 1.2, 3.0], "RPBE": [-0.16, 1.22, 0.6, 2.8, 4.4], "bonds_at_the_saddle": "C–H 1.66 Å", "log10_prefactor": 13.6}, {"step": "(Cp)* + H* → CpH*", "times": "1/2", "values": "as above"}, {"step": "CpH* → CpH(g)", "times": "1/2", "values": "as above"}]}]}, "competing_reactions": {"fastest_steps_of_each_reactant_and_ligand": {"Cu(P(CH3)3)(Cp)*": [{"step": "Cu(P(CH3)3)(Cp)* → Cu(P(CH3)3)* + (Cp)*", "note": "Its lowest proposed path had no saddle. Any further barrier is the height of a pose on that path over the lowest one.", "rev-vdW-DF2": [-0.8, 0.0, 13.0, 13.1, 13.1], "r²SCAN+rVV10": [-0.7, 0.0, 13.0, 13.1, 13.1], "optB88-vdW": [-0.82, 0.0, 13.0, 13.1, 13.1], "RPBE": [-0.92, 0.0, 13.0, 13.1, 13.1], "log10_prefactor": 13.1}, {"step": "Cu(P(CH3)3)(Cp)* → Cu(Cp)* + P(CH3)3*", "values": "as above"}, {"step": "Cu(P(CH3)3)(Cp)* + H* → Cu(P(CH3)3)* + CpH*", "note": "Its top is the highest of several saddles.", "rev-vdW-DF2": [-1.02, 0.64, 6.3, 7.4, 8.1], "r²SCAN+rVV10": [-0.99, 0.71, 5.5, 6.7, 7.6], "optB88-vdW": [-0.99, 0.63, 6.4, 7.4, 8.2], "RPBE": [-1.08, 0.6, 6.7, 7.7, 8.4], "bonds_at_the_saddle": "Cu–C 2.48 Å, C–H 1.68 Å", "log10_prefactor": 13.0}, {"step": "Cu(P(CH3)3)(Cp)* → Cu(P(CH3)3)Cp(g)", "rev-vdW-DF2": [1.92, 1.92, -1.5, 1.9, 4.2], "r²SCAN+rVV10": [2.04, 2.04, -2.8, 0.8, 3.4], "optB88-vdW": [2.07, 2.07, -3.1, 0.6, 3.1], "RPBE": [0.37, 0.37, 13.0, 13.1, 13.1], "log10_prefactor": 18.8}], "AlCl3*": [{"step": "AlCl3* → AlCl2* + Cl*", "rev-vdW-DF2": [0.15, 0.56, 7.0, 8.0, 8.7], "r²SCAN+rVV10": [0.25, 0.76, 4.9, 6.3, 7.2], "optB88-vdW": [0.13, 0.55, 7.1, 8.1, 8.8], "RPBE": [0.26, 0.75, 5.0, 6.4, 7.3], "bonds_at_the_saddle": "Al–Cl 2.87 Å", "log10_prefactor": 12.9}, {"step": "AlCl3* → AlCl3(g)", "rev-vdW-DF2": [2.21, 2.21, -6.3, -2.4, 0.3], "r²SCAN+rVV10": [2.38, 2.38, -8.1, -3.8, -0.9], "optB88-vdW": [2.28, 2.28, -7.0, -3.0, -0.2], "RPBE": [1.41, 1.41, 2.2, 4.6, 6.3], "log10_prefactor": 17.1}], "H2*": [{"step": "H2* → H2(g)", "rev-vdW-DF2": [0.05, 0.05, 12.0, 12.0, 11.9], "r²SCAN+rVV10": [0.05, 0.05, 12.1, 12.0, 11.9], "optB88-vdW": [0.06, 0.06, 11.9, 11.9, 11.8], "RPBE": [-0.01, 0.0, 12.7, 12.5, 12.4], "log10_prefactor": 12.4}, {"step": "H2* → 2 H*", "values": "as above"}], "P(CH3)3*": [{"step": "P(CH3)3* → P(CH3)3(g)", "values": "as above"}, {"step": "P(CH3)3* → P(CH3)2* + CH3*", "rev-vdW-DF2": [-0.59, 1.73, -4.1, -1.0, 1.2], "r²SCAN+rVV10": [-0.48, 1.98, -6.8, -3.2, -0.7], "optB88-vdW": [-0.68, 1.69, -3.8, -0.7, 1.4], "RPBE": [-0.58, 1.86, -5.6, -2.2, 0.2], "bonds_at_the_saddle": "C–P 2.41 Å", "log10_prefactor": 14.2}], "(Cp)*": [{"step": "(Cp)* → cyclo[CCHCHCHCH]* + H*", "values": "as above"}]}, "the_precursor_alone": {"about": "One dose and purge of the precursor on the clean face at 400 °C, in rev-vdW-DF2's simulation.", "gases_given_off_less_taken_up_per_nm2": {"Cu(P(CH3)3)Cp(g)": -15, "P(CH3)3(g)": 15, "AlCp(g)": 7.5, "CpH(g)": 4.0, "H2(g)": 1.3}, "left_on_each_nm2": {"Cu*": 8.2, "cyclo[CCCHCHCH]*": 3.3}, "one_of_its_routes": "Cu(P(CH3)3)Cp(g) → Cu(s) + 2/3 CpH(g) + P(CH3)3(g) + 1/3 cyclo[CCCHCHCH]*", "steps": [{"step": "Cu(P(CH3)3)Cp(g) → Cu(P(CH3)3)(Cp)*", "values": "as above"}, {"step": "Cu(P(CH3)3)(Cp)* → Cu(P(CH3)3)* + (Cp)*", "values": "as above"}, {"step": "Cu(P(CH3)3)* → Cu* + P(CH3)3*", "rev-vdW-DF2": [0.34, 0.83, 3.8, 5.4, 6.4], "r²SCAN+rVV10": [0.5, 0.99, 2.1, 4.0, 5.2], "optB88-vdW": [0.28, 0.77, 4.4, 5.8, 6.8], "RPBE": [0.43, 0.99, 2.1, 3.9, 5.2], "bonds_at_the_saddle": "Cu–P 3.75 Å", "log10_prefactor": 12.6}, {"step": "(Cp)* → cyclo[CCHCHCHCH]* + H*", "times": "1/3", "values": "as above"}, {"step": "cyclo[CCHCHCHCH]* → cyclo[CCCHCHCH]* + H*", "times": "1/3", "rev-vdW-DF2": [0.37, 1.75, -4.1, -1.1, 1.0], "r²SCAN+rVV10": [0.35, 1.67, -3.3, -0.4, 1.6], "optB88-vdW": [0.34, 1.86, -5.4, -2.1, 0.1], "RPBE": [0.5, 1.91, -5.8, -2.5, -0.2], "bonds_at_the_saddle": "C–H 1.76 Å", "log10_prefactor": 14.3}, {"step": "(Cp)* + H* → CpH*", "times": "2/3", "values": "as above"}, {"step": "CpH* → CpH(g)", "times": "2/3", "values": "as above"}, {"step": "P(CH3)3* → P(CH3)3(g)", "values": "as above"}, {"step": "Cu* → Cu(s)", "values": "as above"}]}, "by_thermodynamics": {"about": "Each reactant's most favourable overall reaction by itself or with the film, whatever its rate, among the calculated solids and this network's gases, by rev-vdW-DF2's free energy at 300 °C.", "Cu(P(CH3)3)Cp": {"reaction": "67/5 CuAl(s) + Cu(P(CH3)3)Cp(g) → 8/5 Cu9Al4(s) + 3/2 Al4C3(s) + AlP(s) + 7/2 CH4(g)", "electronic energy, and free energy at 200, 300 and 400 °C with each gas at 1 bar, in eV": {"rev-vdW-DF2": [-5.16, -6.55, -6.78, -7.01], "r²SCAN+rVV10": [-5.78, -7.17, -7.4, -7.63], "optB88-vdW": [-5.94, -7.33, -7.56, -7.79], "RPBE": [-3.46, -4.85, -5.08, -5.31]}, "agreement": "The functionals agree on the sign at 300 °C, where they differ by up to 2.48 eV, or 37% of its mean size."}, "AlCl3": {"reaction": "AlCl3(g) → 1/2 [AlCl3]2(g)", "electronic energy, and free energy at 200, 300 and 400 °C with each gas at 1 bar, in eV": {"rev-vdW-DF2": [-0.63, -0.22, -0.14, -0.06], "r²SCAN+rVV10": [-0.72, -0.3, -0.23, -0.15], "optB88-vdW": [-0.65, -0.24, -0.16, -0.08], "RPBE": [-0.46, -0.05, 0.03, 0.11]}, "agreement": "The functionals disagree on the sign at 300 °C, where they differ by up to 0.26 eV, or 186% of its mean size."}, "H2": "none"}, "decomposition_in_the_gas": {"method": "Single points in Gaussian bases in our DFT code, on PBE0-D3(BJ) structures, for the single steps that a search with the learned potential OrbMol-v2 found likeliest. Saddles have transition-state theory's rates, and bonds that break without one a ceiling, from rejoining at every collision. The rates are for 10 Pa of the vapour in 100 Pa of N2, and are forward ones alone, so less is lost where the products rejoin. Surfaces, chains and routes of several steps aren't counted, and can be far faster. Against 5 measured rates of silanes' and aluminium alkyls' eliminations at high pressure, the rates were off by a mean factor of 18.1 in ωB97M-V, 19.8 in PBE0-D3(BJ) and 86.0 in r²SCAN-D4. As free-energy barriers, in ωB97M-V, 8 differences between them of over 0.2 eV (0.68 on average) were 29% off, and 100% had the right sign. So ωB97M-V missed our pass mark (tenfold, with differences under 50% off and 85% right in sign). No transition metal's rate was checked, nor the slowing at low pressure. These rates aren't in the simulation.", "Cu(P(CH3)3)Cp": {"fastest_at_400_°C": "Cu(P(CH3)3)Cp → CuCp + P(CH3)3", "doubts": ["Some of these results are doubtful; see the notes after them."], "log10 of a ceiling on the calculated channels' forward rate per second at 200, 300 and 400 °C": {"ωB97M-V": [-5.2, -1.2, 1.6], "PBE0-D3(BJ)": [-7.0, -2.7, 0.3], "r²SCAN-D4": [-10.7, -5.7, -2.3], "ωB97M(2)": [-9.4, -4.7, -1.4], "CCSD(T)": [-8.1, -3.6, -0.4]}, "notes_on_the_results": {"doubts": ["ωB97M-V's energy of Cu(P(CH3)3)Cp → CuCp + P(CH3)3 is 26 kJ/mol below CCSD(T)'s 240 (both electronic), so the main value is unsure."]}}, "AlCl3": {"fastest_at_400_°C": "AlCl3 → AlCl2 + Cl", "log10 of a ceiling on the calculated channels' forward rate per second at 200, 300 and 400 °C": {"ωB97M-V": [-40.4, -30.4, -24.0], "PBE0-D3(BJ)": [-38.6, -28.8, -22.6], "r²SCAN-D4": [-38.8, -29.1, -22.9], "ωB97M(2)": [-39.3, -29.6, -23.4], "CCSD(T)": [-39.3, -29.6, -23.4]}, "notes_on_the_results": {"doubts": ["The splitting of Al2Cl6 isn't counted as decomposition. In ωB97M-V, 0.134% of the formula units in 10 Pa are single AlCl3 at 100 °C, and 99.8% at 400 °C. The total lacks their reactions with each other, and the oligomers' own channels."]}}, "H2": {"fastest_at_400_°C": "H2 → 2 H", "log10 of a ceiling on the calculated channels' forward rate per second at 200, 300 and 400 °C": {"ωB97M-V": [-39.8, -31.6, -25.8], "PBE0-D3(BJ)": [-38.0, -30.1, -24.5], "r²SCAN-D4": [-39.4, -31.3, -25.6], "ωB97M(2)": [-39.8, -31.6, -25.8], "CCSD(T)": [-40.2, -31.9, -26.1]}}}}, "simulated_growth": {"about": "Simulated every 25 °C. Growth is the metal's atoms a nm² in the last cycle, and counts from 0.15. It's unlimited, as in chemical vapour deposition, if it's over 30 or if a dose of the precursor by itself still deposits over a quarter as much after 200 to 1,900 s of it, on the shared steps, which lack any traps or routes that this cycle's add. That deposit may then still be changing, by tenfold or more. What one reactant deposits otherwise is named at about that share, and etching is a net loss of the metal. Such rates assume an endless supply of gas. Self-limited growth needn't be saturated, since the cycle may clear the residues that stop a reactant by itself. A window is where growth is self-limited, the metal's share of the deposit is within 9 at.% of the film's, the precursor doesn't go on depositing with its residues, and no foreign solid is named. One is named only if it's favoured at the end of every dose (in unlimited growth, of the precursor's), among the elements and the incomplete set of compounds, nearly all binary, that were calculated. The face also has to hold over one atom a nm² of each of its foreign elements, even if only in whole ligands, so a solid may be favoured within a window too. Of several, the one that gains most for each of its atoms is named, though another may be more stable. All four functionals put every checked deposition from a halide, a carbonyl or RuO4 too far uphill, by about half of its enthalpy's mean size, so a lack of growth, or etching, may be false even where they agree.", "doubt": "As the precursor lands, a ligand already lets go of much of its hold on the metal, so its binding includes that, and its first barriers aren't those of the whole molecule. Whether a search finds such a form is partly chance, and can make similar precursors' binding differ by over 2 eV. The precursor's carbon has no sink in the model's main runs, so any that stays shuts the face, and limits the growth by assumption. A lack of deposition by the precursor alone, or a window's upper end, is therefore no sign that it's stable. In the other limit, if its carbon can also become graphite with no barrier, which may be too easy, the precursor alone first goes on depositing at 475 °C in rev-vdW-DF2. Only bare C atoms and chains become graphite, so any other fragments can jam the face, and delay that by over 100 K. Near or below the simulated amounts of Cl*, DFT's layers rebuild the face or react, so their saturation is unsure, and a real face may go on reacting.", "rev-vdW-DF2": {"outcomes": {"50 to 125 °C": "self-limited growth, off the film's composition", "150 °C": "no growth of CuAl", "175 to 200 °C": "no growth of CuAl, with solid C favoured", "225 to 525 °C": "self-limited growth, off the film's composition, with solid C favoured", "550 to 625 °C": "self-limited growth, off the film's composition", "650 °C": "etching"}, "°C": [100, 150, 200, 250, 300, 350, 400], "Cu in a cycle": [0.85, 0.024, 0.11, 0.32, 1.0, 3.6, 5.5], "Al in a cycle": [0, 0, 0, 0, 0, 0, 0], "Cu from the precursor alone, with no sink for its carbon": [0, 0.0064, 0, 0.013, 0, 0, 0], "Cu from the precursor alone, if its residues can form solids, and its carbon graphite, with no barrier": [0, 0.0064, 0, 0.013, 0, 0, 0.012], "still_changing_in_the_last_cycle": "125 and 225 °C", "earlier_cycles_that_did_grow_where_the_last_doesn't,_if_ten_or_more": {"150 °C": 23, "200 °C": 10}, "C left in broken ligands by its first dose": [0.0089, 0.82, 11, 16, 16, 16, 16]}, "r²SCAN+rVV10": {"outcomes": {"50 to 75 °C": "no growth of CuAl", "100 to 150 °C": "self-limited growth, off the film's composition", "175 to 225 °C": "no growth of CuAl", "250 to 525 °C": "self-limited growth, off the film's composition, with solid C favoured", "550 to 650 °C": "self-limited growth, off the film's composition"}, "°C": [100, 150, 200, 250, 300, 350, 400], "Cu in a cycle": [0.23, 0.85, 0.052, 0.15, 1.1, 3.6, 6.5], "Al in a cycle": [-0.0055, 0, 0, 0, 0, 0.0062, 0.037], "Cu from the precursor alone, with no sink for its carbon": [0, 0.015, 0.019, 0, 0, 0, 0], "Cu from the precursor alone, if its residues can form solids, and its carbon graphite, with no barrier": [0, 0.015, 0.019, 0, 0, 0, 0.022], "still_changing_in_the_last_cycle": "175 to 200 °C", "earlier_cycles_that_did_grow_where_the_last_doesn't,_if_ten_or_more": {"175 °C": 65, "200 °C": 19, "225 °C": 13}, "C left in broken ligands by its first dose": [0, 0.045, 1.9, 12, 16, 16, 16], "at_75_°C_where_the_cycles_give_no_growth": {"left_on_each_nm2": {"Cl*": 8.2, "(Cp)*": 3.2, "Cu*": 1.2}, "most_limiting_step": "H2* → 2 H*, in the dose and purge of H2. Its barrier on the bare face is 0.64 eV. Made ten times faster both ways, it raises the growth a few cycles later from 0.065 to 0.64, the most of 5 tried that pile up no residue. Over the last 20 of 200 more cycles the mean growth is 0.64 with that haste, and 0.065 without."}}, "optB88-vdW": {"outcomes": {"50 to 125 °C": "self-limited growth, off the film's composition", "150 °C": "no growth of CuAl", "175 to 200 °C": "no growth of CuAl, with solid C favoured", "225 to 600 °C": "self-limited growth, off the film's composition, with solid C favoured", "625 °C": "etching", "650 °C": "etching; a dose converts or removes nearly all of the main solid within reach, so the amounts may depend on that assumed depth"}, "°C": [100, 150, 200, 250, 300, 350, 400], "Cu in a cycle": [0.9, 0.0092, 0.047, 0.3, 0.59, 1.3, 2.6], "Al in a cycle": [0, 0, 0, 0, 0, 0, 0], "Cu from the precursor alone, with no sink for its carbon": [0, 0, 0, 0, 0.0051, 0.0067, 0], "Cu from the precursor alone, if its residues can form solids, and its carbon graphite, with no barrier": [0, 0, 0, 0, 0.0052, 0.0099, 0], "still_changing_in_the_last_cycle": "125 and 250 °C", "earlier_cycles_that_did_grow_where_the_last_doesn't,_if_ten_or_more": {"150 °C": 20}, "C left in broken ligands by its first dose": [0.01, 0.92, 12, 16, 16, 16, 16]}, "RPBE": {"outcomes": {"50 to 200 °C": "no growth of CuAl", "225 to 250 °C": "self-limited growth, off the film's composition", "275 to 350 °C": "self-limited growth, off the film's composition, with solid C favoured", "375 to 450 °C": "self-limited growth, off the film's composition", "475 °C": "no growth of CuAl", "500 °C": "etching", "525 to 650 °C": "etching; a dose converts or removes nearly all of the main solid within reach, so the amounts may depend on that assumed depth"}, "°C": [100, 150, 200, 250, 300, 350, 400], "Cu in a cycle": [0.054, 0.011, 0.12, 0.85, 0.85, 0.78, 1.4], "Al in a cycle": [0, 0, 0, 0, 0, 0, 0], "Cu from the precursor alone, with no sink for its carbon": [0.005, 0.0086, 0, 0, 0.019, 0, 0], "Cu from the precursor alone, if its residues can form solids, and its carbon graphite, with no barrier": [0.005, 0.0086, 0, 0, 0.019, 0, 0], "still_changing_in_the_last_cycle": "100 to 125 °C", "earlier_cycles_that_did_grow_where_the_last_doesn't,_if_ten_or_more": {"50 °C": 15, "125 °C": 38, "150 °C": 14}, "C left in broken ligands by its first dose": [0, 0.6, 4.8, 7.0, 7.0, 6.0, 5.7], "at_200_°C_where_the_cycles_give_no_growth": {"left_on_each_nm2": {"Cu*": 8.2, "Cl*": 2.6, "cyclo[CCHCHCHCH]*": 2.4}}}, "rev-vdW-DF2, if every adsorbate crowds every other": {"50 to 175 °C": "no growth of CuAl", "200 to 325 °C": "no growth of CuAl, with solid C favoured", "350 to 625 °C": "self-limited growth, off the film's composition, with solid C favoured", "650 °C": "etching, with solid C favoured"}, "rev-vdW-DF2, if a metal atom can join or leave the film with one halogen, as at a kink": {"50 to 125 °C": "self-limited growth, off the film's composition", "150 °C": "no growth of CuAl", "175 to 200 °C": "no growth of CuAl, with solid C favoured", "225 to 525 °C": "self-limited growth, off the film's composition, with solid C favoured", "550 to 625 °C": "self-limited growth, off the film's composition", "650 °C": "etching"}}, "one_simulated_cycle": {"about": "Cycle 100 of rev-vdW-DF2's simulation at 275 °C, on each nm². Only the largest amounts are given.", "doses": [{"dose": "Cu(P(CH3)3)Cp", "gases_given_off_less_taken_up": {"Cu(P(CH3)3)Cp(g)": -0.58, "P(CH3)3(g)": 0.58, "CpH(g)": 0.3, "H2(g)": 0.025}, "left_after_its_purge": {"Cu*": 8.1, "Cl*": 4.2, "cyclo[CCCHCHCH]*": 2.8, "cyclo[CCHCHCHCH]*": 0.51}, "change_in_solids": {"Cu(s)": 0.58}}, {"dose": "AlCl3", "gases_given_off_less_taken_up": {"AlCl3(g)": 0.68, "[AlCl3]2(g)": -0.35, "H2(g)": 0.046, "AlHCl2(g)": 0.018}, "left_after_its_purge": {"Cu*": 8.1, "Cl*": 4.2, "cyclo[CCCHCHCH]*": 2.9, "cyclo[CCHCHCHCH]*": 0.39}, "change_in_solids": {}}, {"dose": "H2", "gases_given_off_less_taken_up": {"H2(g)": -0.38, "CpH(g)": 0.28, "HCl(g)": 0.021}, "left_after_its_purge": {"Cu*": 8.1, "Cl*": 4.2, "cyclo[CCCHCHCH]*": 2.7, "cyclo[CCHCHCHCH]*": 0.29}, "change_in_solids": {}}]}, "simulated_window_up_to_400_°C": {"rev-vdW-DF2": "none", "r²SCAN+rVV10": "none", "optB88-vdW": "none", "RPBE": "none", "agreement": "No functional has one.", "rev-vdW-DF2, if every adsorbate crowds every other": "none", "rev-vdW-DF2, if a metal atom can join or leave the film with one halogen, as at a kink": "none", "self-limited growth, without the window's other conditions": {"rev-vdW-DF2": "50 to 125 and 225 to 400 °C", "r²SCAN+rVV10": "100 to 150 and 250 to 400 °C", "optB88-vdW": "50 to 125 and 225 to 400 °C", "RPBE": "225 to 400 °C"}}}